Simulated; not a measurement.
{"formula": "Ge", "space_group": "Fd-3m", "property": "the optical frequencies, with the atoms that move in each", "method": {"name": "lattice dynamics at Γ, starting from the crystal as relaxed in vdW-DF3-opt2", "program": "VASP 6.6.1", "run_in": "vdW-DF3-opt2", "as_run": ["VASP calculated the vibrations at Γ from displacements in vdW-DF3-opt2, for the relaxed crystal."], "in_general": "The harmonic frequencies at the zone centre of the primitive cell are calculated in the ground state's own method and magnetic order, for a metal or an insulator. They leave out the longitudinal shift, anharmonicity and the rest of the zone, so they can't show that a crystal is stable. Against 15 or more crystals' measurements, r²SCAN's and HSE06's highest frequency was typically 2 or 3% off, more if soft. Our DFT code gives the force constants, or VASP the forces on displaced atoms, from which our own scripts take them. The scripts impose the crystal's symmetry and the acoustic sum rule, and find the modes."}, "notes": ["VASP calculated the vibrations at Γ from displacements in vdW-DF3-opt2, for the relaxed crystal."], "structure": {"origin_choice": 2, "cell": {"a": 5.718}, "sites": [["Ge", "8a", 0.125, 0.125, 0.125]], "relaxed_in": "vdW-DF3-opt2", "starting_structure": "a measured one from the Crystallography Open Database"}, "values": {"lowest_optical_vibration_at_Γ_in_cm⁻¹": 278, "highest_vibration_at_Γ_without_the_longitudinal_shift_in_cm⁻¹": 278}, "notes_on_the_results": {"notes": ["Optical vibrations at Γ in cm⁻¹: 278 (×3).", "The root mean square of all the frequencies at Γ, with the three acoustic ones as zero, is 196 cm⁻¹."]}, "run_times": {"this_calculation": ["VASP, vdW-DF3-opt2 forces in one displaced cell for Γ phonons (2 atoms, 16×16×16 k-mesh): 97 s on 16 vCPUs (AMD EPYC)."]}}